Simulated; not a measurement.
{"formula": "BaSr3O4", "space_group": "Cmmm", "property": "vacancy", "of": {"defect": "O vacancy", "site": ["O", "4h", 0.261, 0, 0.5], "charge": 0}, "method": {"name": "r²SCAN supercell, relaxed in a fixed cell", "program": "dft", "known_error": "In 25 pure metals the vacancy's energy was 0.3 eV from the measured one on average and up to 1.1 eV off, and O's in twelve oxides 0.8 eV and up to 1.9; no alloy or metallic compound was checked, and of magnetic compounds only two oxides, whose O vacancies were 0.3 and 0.9 eV too high."}, "notes": ["It is in a supercell of 64 atoms that repeats every 10.5 Å.", "In the compound the chemical potential of O is at most its element's, and wherever it is lower, the vacancy costs less by as much.", "This functional tends to spread electrons that may really be localised, with a distortion and a deep level, and no starting structure was made to localise a single one.", "Only the neutral defect was calculated, though in a crystal with a gap a charged one may cost less.", "An element's sites are numbered in the order in which the structure lists them.", "The remaining notes are on the crystal's structure and ground state.", "The gap in r²SCAN is typically 20 to 30% too narrow, by our tests."], "caution": "The crystal's structure or ground state is in some doubt; see the notes after the results.", "structure": {"cell": {"a": 7.45, "b": 10.521, "c": 3.715}, "sites": [["Ba", "2a", 0, 0, 0], ["Sr", "2b", 0.5, 0, 0], ["Sr", "4f", 0.25, 0.25, 0.5], ["O", "4h", 0.261, 0, 0.5], ["O", "4i", 0, 0.255, 0]], "relaxed_in": "r²SCAN", "starting_structure": "a calculated one from the Alexandria database"}, "values": {"formation_energy_with_its_atom_put_in_its_element_eV": 6.72, "the_same_with_no_atom_moved_eV": 6.97, "element_as": "O₂ molecules", "change_of_net_moment_muB": null}, "ground_state": {"method": "r²SCAN", "program": "dft", "energy_above_hull_meV_per_atom": 26, "magnetic_order": "none"}, "notes_on_the_results": {"notes": ["Of the sites that DFT relaxed, the cheapest is O1.", "Relaxing moves the nearest atoms: 4 Sr by 0.12 Å outwards on average; 2 Ba by 0.07 Å outwards.", "It has a moment of 0.38 μB. This cell's electrons don't divide between the spins in whole numbers, as a lone defect's would, so its moment is unsure. The crystal's gap in r²SCAN is 3.17 eV, and the vacancy leaves 1.0 electrons in it, about 2.8 eV above the valence band (from 2.6 to 3.0 eV in this cell), and 1.0 electrons in the conduction band or near it. Electrons or holes crowd the band of so small a cell, and an estimate of that, 0.11 eV, has been taken off the energy. Even so, the vacancy's energy can lie 0.5 eV from a lone one's.", "A learned potential (PET-OMat) gave DFT its first guesses, and found no other low minimum by pushing the atoms around this vacancy. Also relaxed: O2, at the same energy, but 0.10 eV lower without our estimates for crowded bands (its largest move is Sr's 0.10 Å and its highest filled level lies about 2.9 eV above the valence band).", "The remaining notes are on the crystal's structure and ground state.", "Learned potentials relaxed some other structures of this formula and put them higher, and DFT didn't calculate them, so one may still be lower."]}, "run_times": {"this_property": ["The learned potential PET-OMat, relaxations of a supercell with a vacancy (63 atoms, 2 defect positions): 24 s on 16 vCPUs (Intel Xeon).", "r²SCAN relaxation in a fixed cell, 4 runs (9 k-points): from 31 s (64 atoms, 4 steps) to 78 s (63 atoms, spin-polarised, 6 steps) on 16 vCPUs (Intel Xeon), summing to 3.2 min.", "r²SCAN single point, 8 runs (63 atoms): from 17 s (9 k-points) to 61 s (9 k-points, spin-polarised) on 16 vCPUs (Intel Xeon), summing to 5.6 min.", "r²SCAN single point, 2 runs (8 atoms): 7 s (72 k-points) and 8 s (128 k-points) on 4 vCPUs (Intel Xeon).", "Together these used 2.5 vCPU-hours.", "Its runs, timed or not, include those on the perfect crystal, but not any shared ones behind its element's energy."]}}